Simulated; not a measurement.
{"formula": "BiCuS", "space_group": "Pnma", "property": "band gap", "method": {"name": "HSE06, without phonons or spin–orbit coupling, but for the values that name the coupling", "program": "dft", "known_error": "In our tests on 80 compounds of Cu or Ag, HSE06 missed the measured gap by 0.35 eV on average, and was usually too narrow."}, "notes": ["The change that spin–orbit coupling makes to the gap is from HSE06 made self-consistent with it.", "The remaining notes are on the crystal's structure and ground state.", "r²SCAN puts Cu's and Ag's filled d levels too high, so such a compound's gap is typically 0.6 to 1.1 eV too narrow, and can close."], "caution": "Some of these results are doubtful; see the notes after them.", "values": {"band_gap_eV": 0.36, "gap_type": "direct", "valence_top_at": "Γ", "conduction_bottom_at": "Γ", "least_direct_gap_eV": 0.36, "band_gap_with_spin_orbit_eV": 0.0}, "structure": {"cell": {"a": 12.046, "b": 4.061, "c": 5.859}, "sites": [["Bi", "4c", 0.0172, 0.25, 0.1885], ["Cu", "4c", 0.2126, 0.25, 0.4924], ["S", "4c", 0.3103, 0.25, 0.1626]], "relaxed_in": "r²SCAN", "starting_structure": "a guess, made by putting other elements into another crystal's structure, and relaxing or resizing it with learned potentials"}, "ground_state": {"method": "r²SCAN", "program": "dft", "energy_above_hull_meV_per_atom": 75, "band_gap_eV": 0.0, "band_gap_with_spin_orbit_eV": 0.0, "magnetic_order": "none"}, "notes_on_the_results": {"notes": ["With the coupling, any gap is under 0.05 eV.", "The remaining notes are on the crystal's structure and ground state.", "Spin–orbit coupling takes the ground state's density of states at the Fermi level from 0.03 to 0.08 per eV per atom."]}, "run_times": {"this_property": ["HSE06 single point with band energies, 10 runs (12 atoms): from 14 s (18 k-points, bands at 5 k-points) to 34 s (64 k-points, bands at 4 k-points) on 16 vCPUs (AMD EPYC), summing to 4.0 min.", "HSE06 single point, 3 runs (12 atoms): from 11 s (18 k-points) to 26 s (64 k-points) on 16 vCPUs (AMD EPYC), summing to 51 s.", "HSE06+SOC single point with band energies (12 atoms, 32 k-points, bands at 2 k-points): 98 s on 32 vCPUs (AMD EPYC).", "Together these used 2.2 vCPU-hours."]}}